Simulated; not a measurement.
{"formula": "HfMoMn", "space_group": "Imma", "property": "a calculation that gave no result", "of": {"calculation": "magnetocrystalline anisotropy", "settings": {"functional": "r2SCAN", "self-consistent": false}}, "method": {"name": "magnetocrystalline anisotropy, for the crystal as relaxed in r²SCAN", "program": "dft"}, "notes": ["The remaining notes are on the crystal's structure and ground state.", "r²SCAN can give a metal moments that are too large, or that the real one lacks, and can choose the wrong order."], "structure": {"cell": {"a": 5.11, "b": 5.253, "c": 7.373}, "sites": [["Hf", "4e", 0, 0.25, 0.6255], ["Mo", "4c", 0.25, 0.25, 0.25], ["Mn", "4a", 0, 0, 0]], "relaxed_in": "r²SCAN", "starting_structure": "a calculated one, made by putting other elements into a structure from the Materials Project or the Crystallography Open Database and relaxing it with the learned potential PET-OMat"}, "ground_state": {"method": "r²SCAN", "program": "dft", "energy_above_hull_meV_per_atom": 44, "magnetic_order": "antiferromagnetic"}, "notes_on_the_results": {"notes": ["The anisotropy is not settled, since the spins' response to spin–orbit coupling comes out unstable. An unstable response may be the method's fault, or the calculated collinear order may be no minimum."]}, "run_times": {"this_calculation": ["r²SCAN single point with force-theorem magnetic anisotropy, stopped by an error, 3 runs (12 atoms, 216 k-points, spin-polarised): 52 to 90 s each on 16 vCPUs (AMD EPYC), summing to 3.3 min."]}}